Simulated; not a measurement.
{"material": "amorphous SiO₂/largely crystalline HfO₂ with an oxide layer of 50% Y and 50% Zr", "family": "dipole layers between amorphous silica and largely crystalline hafnia", "design": {"dopant": "Y", "codopant": "Zr", "share": 50}, "added_cations_1e14_per_cm2": {"Y": 3.63, "Zr": 3.63}, "method": "Learned potentials made this structure. NEP89 quenched the two films, and PET-MAD relaxed them, and then, with every mass set to 25 u, melted the middle of the stack at 5000 K, held it at 3200 K for 4.5 ps, cooled it to 1400 K in 9 ps and then to 100 K, and relaxed it. r²SCAN at 500 eV (PAW, Γ point, dipole correction) then relaxed it for up to 12 steps, towards 0.12 eV/Å. Atoms tagged 0 stayed where the potentials put them, and those tagged 2 moved as one body. The undoped stacks' and crystalline oxides' values were calculated beforehand in the DFT code, with the same PAW files. A threshold shift is the vacuum step of a blank, which is the same stack with a layer of HfO₂, less this stack's.", "check_against_measurements": "This method missed its check: for six elements, differences between mean shifts were 0.32 V off, where 0.25 was allowed and predicting no change gives 0.44. That supports a large change's direction, and not its size. The other quantities are unchecked. Measured with Y alone, in other stacks: −0.14 V for 0.1 nm of its oxide, and −0.22 V for 0.7 nm (Zheng et al., IEEE Transactions on Electron Devices, 2022). No measured shift was compared for Zr.", "limits": "There is no silicon channel, gate metal or fixed charge, and the layer was put at the interface by hand. The potentials have no explicit long-range electrostatics. PET-MAD's energies favour large dipoles more than r²SCAN's do, so it probably exaggerates differences between layers. The slab's free faces can set its gap. The melt's height is fixed by an assumed volume for each oxide, which the added thickness mostly repeats.", "note": "This is one small glass. Its step scatters from glass to glass by 0.6 to 1.2 V, depending on the layer, so only the mean of many is a prediction. A state's shares are as the DFT code divides it among the atoms, and another division would give other shares.", "zero_of_the_shifts": "The blank only adds HfO₂ to HfO₂, which should shift nothing, yet its vacuum step lies 0.26 ± 0.05 V from that of the stack with no layer, for an unknown cause. So the zero of these shifts is unsure by about that much, and those from the blank were mostly more negative than the measured ones.", "threshold_shift_of_all_cells_V": {"mean": -0.286, "standard_error": 0.068, "cells": 128, "mean_from_the_stack_with_no_layer": -0.021}, "r2SCAN": {"vacuum_step_hafnia_less_silica_eV": -0.786, "slab_gap_eV": 4.095, "highest_filled_state_shares": {"O": 0.95, "Si": 0.0, "Hf": 0.04, "Zr": 0.0, "Y": 0.0}, "lowest_empty_state_shares": {"O": 0.28, "Si": 0.01, "Hf": 0.03, "Zr": 0.67, "Y": 0.01}, "threshold_shift_V": -0.84, "largest_force_left_eV_per_angstrom": 0.065, "dopants": {"Y": {"effective_coordination_number": 4.85, "oxygen_bond_angstrom": 2.236, "share_of_its_oxygens_on_Si": 0.63, "share_of_its_oxygens_on_Hf": 0.47}, "Zr": {"effective_coordination_number": 4.9, "oxygen_bond_angstrom": 2.068, "share_of_its_oxygens_on_Si": 0.32, "share_of_its_oxygens_on_Hf": 0.58}}, "Si_O_Si_bridges": 40, "oxygens_on_one_Si": 16, "O_O_bonds": 0}, "structure_from_the_learned_potentials": {"cell_angstrom": [10.5, 10.5, 29.0], "elements": "O Si O O O O O O O O O O O Si Si Si O O Si Si O O O O Si Si O Si Si O Si O Si O O O O Si O Si Si O O O Si O O O O O Si O O O O O O O Si O Si O Si O O Si Si Si Si O O O O Hf O O O Hf O O O Hf O O Hf O O Hf Hf O O Hf O O O O Hf O O O O Hf Hf O Hf O Hf Hf O Hf O O O Hf O O Hf O O Hf O O O Hf Hf O Hf O O O O Hf Hf O O Hf O O O O O Hf O O O Zr O Y O Y Zr Zr O O O Y O O O O O O O O Zr Y", "tags": "1001100011101111001100100000111001101100011111010110100111100001110011001211212221112211222111111221212222212112122211212211211122122112211122211111111111111111111111", "positions_angstrom": [[3.756, 0.044, 10.414], [8.002, 7.991, 5.946], [7.133, 3.147, 7.316], [7.802, 6.734, 9.492], [5.0, 6.582, 9.768], [8.863, 3.274, 5.409], [6.727, 7.056, 5.559], [1.797, 2.548, 8.395], [3.575, 3.867, 16.7], [0.508, 5.205, 15.583], [5.791, 4.352, 18.312], [3.029, 1.208, 6.482], [0.672, 2.004, 12.707], [4.575, 10.401, 11.814], [9.918, 2.642, 11.87], [3.295, 5.448, 12.454], [7.755, 9.486, 5.284], [6.931, 1.698, 5.06], [6.009, 4.496, 11.748], [4.197, 8.182, 13.553], [6.109, 5.636, 7.692], [7.339, 0.576, 7.42], [10.425, 3.214, 10.401], [2.779, 5.827, 8.297], [5.842, 5.8, 6.105], [6.678, 1.872, 8.187], [9.803, 2.257, 7.864], [6.895, 0.259, 5.861], [3.13, 9.572, 9.261], [7.37, 2.777, 16.344], [8.684, 1.819, 16.397], [10.271, 7.116, 8.077], [10.006, 3.238, 6.546], [4.669, 8.789, 12.118], [6.58, 2.994, 12.153], [5.298, 10.439, 5.864], [6.503, 4.64, 10.211], [7.105, 1.684, 11.309], [10.113, 4.796, 6.992], [2.876, 5.554, 6.698], [8.895, 7.682, 8.735], [7.08, 1.936, 9.728], [8.644, 1.586, 11.809], [3.004, 8.062, 9.72], [0.351, 9.789, 9.989], [9.522, 3.809, 12.962], [8.03, 8.326, 7.53], [2.688, 5.941, 11.025], [1.516, 6.285, 6.112], [0.905, 9.531, 11.46], [3.86, 2.938, 15.412], [4.183, 9.732, 8.029], [6.121, 0.465, 11.708], [0.881, 2.665, 5.897], [4.234, 6.1, 5.974], [9.541, 8.84, 9.691], [4.122, 6.561, 13.351], [1.582, 9.859, 8.873], [3.369, 6.527, 9.661], [3.01, 3.944, 6.504], [10.464, 6.344, 6.653], [6.355, 4.455, 5.289], [4.367, 0.51, 7.067], [9.831, 2.524, 15.494], [10.417, 0.844, 9.849], [6.39, 5.937, 9.244], [2.219, 2.569, 6.816], [7.271, 3.165, 5.704], [0.318, 2.226, 9.13], [6.711, 5.47, 12.826], [9.401, 7.14, 5.647], [5.075, 1.674, 7.97], [7.99, 7.91, 16.375], [9.194, 10.012, 23.512], [7.486, 9.872, 19.954], [0.369, 9.815, 20.195], [5.693, 8.548, 22.119], [9.298, 5.601, 19.869], [2.194, 0.771, 21.932], [2.194, 3.296, 22.121], [7.444, 0.805, 23.888], [2.372, 0.528, 16.507], [2.306, 2.434, 14.931], [0.381, 7.153, 20.365], [7.443, 7.43, 22.409], [3.942, 6.056, 23.88], [9.034, 8.523, 14.029], [5.713, 5.793, 19.796], [2.194, 10.013, 23.514], [3.945, 8.864, 23.94], [9.192, 0.766, 21.929], [5.647, 0.396, 19.789], [8.186, 0.379, 15.772], [2.154, 7.374, 18.537], [0.415, 1.819, 20.25], [7.52, 4.594, 20.127], [7.415, 3.215, 18.599], [3.944, 0.806, 23.884], [2.194, 8.546, 22.122], [7.559, 1.921, 20.241], [5.694, 6.022, 21.927], [4.118, 3.094, 18.469], [3.944, 2.181, 22.413], [9.194, 3.291, 22.124], [5.694, 4.765, 23.509], [7.441, 3.616, 23.939], [3.942, 7.432, 22.411], [0.414, 8.451, 18.74], [7.443, 8.864, 23.936], [4.022, 8.224, 18.191], [3.884, 9.833, 19.553], [0.445, 3.613, 23.939], [5.759, 7.128, 18.25], [5.695, 10.014, 23.512], [9.195, 8.543, 22.121], [0.441, 6.054, 23.889], [9.243, 0.585, 19.781], [2.485, 1.815, 18.094], [9.197, 6.015, 21.928], [2.072, 0.664, 19.786], [2.188, 6.02, 21.93], [3.944, 3.615, 23.939], [3.753, 4.612, 19.728], [9.546, 9.273, 15.726], [0.443, 7.426, 22.414], [4.068, 7.128, 20.238], [7.517, 8.354, 18.538], [8.05, 5.514, 15.188], [0.444, 8.862, 23.94], [7.443, 6.057, 23.88], [8.971, 1.744, 18.007], [2.193, 4.764, 23.512], [7.442, 2.178, 22.414], [7.417, 7.146, 20.223], [9.306, 7.056, 18.426], [0.444, 2.178, 22.413], [5.694, 3.298, 22.118], [5.97, 9.615, 17.97], [0.566, 4.712, 19.628], [1.556, 10.021, 18.043], [5.696, 0.772, 21.932], [9.194, 4.763, 23.513], [0.442, 0.803, 23.884], [5.041, 3.484, 14.5], [5.449, 8.559, 14.555], [2.0, 6.787, 15.245], [8.858, 4.622, 17.936], [7.305, 7.285, 14.179], [3.725, 0.517, 13.016], [5.722, 10.361, 15.987], [9.357, 6.009, 16.576], [0.648, 3.541, 14.331], [0.795, 10.39, 15.313], [5.745, 1.797, 18.365], [9.268, 9.579, 18.061], [1.615, 0.015, 13.165], [3.717, 9.561, 16.626], [2.652, 8.481, 14.037], [3.922, 1.841, 20.271], [4.407, 4.388, 11.93], [0.362, 7.712, 16.324], [4.269, 1.431, 15.97], [3.392, 6.898, 16.412], [2.128, 5.043, 13.53], [2.149, 5.849, 19.893], [7.194, 3.733, 14.329]]}, "structure_after_r2SCAN": {"cell_angstrom": [10.5, 10.5, 29.0], "elements": "O Si O O O O O O O O O O O Si Si Si O O Si Si O O O O Si Si O Si Si O Si O Si O O O O Si O Si Si O O O Si O O O O O Si O O O O O O O Si O Si O Si O O Si Si Si Si O O O O Hf O O O Hf O O O Hf O O Hf O O Hf Hf O O Hf O O O O Hf O O O O Hf Hf O Hf O Hf Hf O Hf O O O Hf O O Hf O O Hf O O O Hf Hf O Hf O O O O Hf Hf O O Hf O O O O O Hf O O O Zr O Y O Y Zr Zr O O O Y O O O O O O O O Zr Y", "tags": "1001100011101111001100100000111001101100011111010110100111100001110011001211212221112211222111111221212222212112122211212211211122122112211122211111111111111111111111", "positions_angstrom": [[3.763, -0.071, 10.443], [8.002, 7.991, 5.946], [7.133, 3.147, 7.316], [7.824, 6.709, 9.481], [5.058, 6.427, 9.819], [8.863, 3.274, 5.409], [6.727, 7.056, 5.559], [1.797, 2.548, 8.395], [3.777, 3.39, 16.642], [0.82, 4.803, 15.482], [6.139, 3.702, 18.145], [3.029, 1.208, 6.482], [0.836, 1.75, 12.546], [4.704, 10.207, 11.761], [10.016, 2.398, 11.834], [3.473, 5.222, 12.351], [7.755, 9.486, 5.284], [6.931, 1.698, 5.06], [6.18, 4.297, 11.663], [4.459, 7.964, 13.493], [6.109, 5.636, 7.692], [7.339, 0.576, 7.42], [10.421, 3.122, 10.405], [2.779, 5.827, 8.297], [5.842, 5.8, 6.105], [6.678, 1.872, 8.187], [9.803, 2.257, 7.864], [6.895, 0.259, 5.861], [3.156, 9.483, 9.26], [7.683, 2.216, 16.125], [9.04, 1.316, 16.213], [10.271, 7.116, 8.077], [10.006, 3.238, 6.546], [4.811, 8.596, 12.032], [6.724, 2.788, 12.062], [5.298, 10.439, 5.864], [6.66, 4.516, 10.128], [7.23, 1.475, 11.233], [10.113, 4.796, 6.992], [2.876, 5.554, 6.698], [8.895, 7.682, 8.735], [7.179, 1.857, 9.686], [8.756, 1.32, 11.744], [3.133, 7.983, 9.755], [0.394, 9.702, 9.961], [9.63, 3.473, 13.006], [8.03, 8.326, 7.53], [2.774, 5.773, 10.992], [1.516, 6.285, 6.112], [0.972, 9.383, 11.406], [4.065, 2.544, 15.293], [4.183, 9.732, 8.029], [6.243, 0.25, 11.562], [0.881, 2.665, 5.897], [4.234, 6.1, 5.974], [9.523, 8.84, 9.687], [4.281, 6.342, 13.247], [1.609, 9.69, 8.831], [3.435, 6.439, 9.666], [3.01, 3.944, 6.504], [10.464, 6.344, 6.653], [6.355, 4.455, 5.289], [4.367, 0.51, 7.067], [10.214, 2.048, 15.395], [10.536, 0.773, 9.796], [6.45, 5.856, 9.241], [2.219, 2.569, 6.816], [7.271, 3.165, 5.704], [0.334, 2.19, 9.112], [6.882, 5.232, 12.76], [9.401, 7.14, 5.647], [5.075, 1.674, 7.97], [8.35, 7.42, 16.284], [9.58, 9.318, 23.336], [7.881, 9.227, 19.826], [0.766, 9.169, 20.034], [6.08, 7.855, 21.942], [9.669, 4.965, 19.686], [2.58, 0.078, 21.756], [2.581, 2.603, 21.944], [7.831, 0.112, 23.712], [2.714, -0.037, 16.384], [2.552, 2.077, 14.731], [0.771, 6.488, 20.185], [7.83, 6.736, 22.232], [4.329, 5.362, 23.703], [9.391, 8.049, 13.942], [6.073, 5.155, 19.622], [2.581, 9.32, 23.337], [4.332, 8.17, 23.763], [9.578, 0.072, 21.753], [6.034, -0.232, 19.628], [8.54, -0.134, 15.628], [2.547, 6.742, 18.366], [0.79, 1.168, 20.076], [7.895, 3.933, 19.966], [7.773, 2.602, 18.439], [4.331, 0.112, 23.707], [2.581, 7.853, 21.945], [7.89, 1.26, 20.051], [6.081, 5.329, 21.751], [4.464, 2.468, 18.295], [4.33, 1.487, 22.236], [9.58, 2.598, 21.947], [6.081, 4.071, 23.332], [7.827, 2.922, 23.762], [4.329, 6.738, 22.234], [0.812, 7.818, 18.573], [7.829, 8.17, 23.759], [4.418, 7.627, 18.018], [4.254, 9.201, 19.425], [0.832, 2.919, 23.762], [6.138, 6.498, 18.078], [6.081, 9.321, 23.336], [9.582, 7.849, 21.944], [0.828, 5.36, 23.712], [9.63, -0.04, 19.6], [2.82, 1.206, 17.971], [9.584, 5.322, 21.751], [2.46, 0.003, 19.63], [2.575, 5.326, 21.753], [4.331, 2.921, 23.762], [4.126, 3.957, 19.585], [9.906, 8.79, 15.639], [0.83, 6.733, 22.237], [4.45, 6.476, 20.057], [7.886, 7.744, 18.414], [8.289, 5.106, 15.086], [0.831, 8.169, 23.764], [7.83, 5.363, 23.704], [9.31, 1.187, 17.826], [2.58, 4.07, 23.335], [7.829, 1.485, 22.238], [7.792, 6.478, 20.053], [9.678, 6.48, 18.292], [0.831, 1.484, 22.236], [6.08, 2.604, 21.942], [6.333, 8.984, 17.88], [0.924, 4.076, 19.39], [1.953, 9.39, 17.88], [6.083, 0.078, 21.755], [9.581, 4.069, 23.336], [0.828, 0.11, 23.708], [5.231, 3.167, 14.414], [5.771, 8.295, 14.421], [2.335, 6.409, 15.088], [9.152, 4.073, 17.737], [7.588, 6.943, 14.123], [3.927, 0.311, 13.006], [6.094, 10.084, 16.049], [9.653, 5.521, 16.432], [0.902, 3.183, 14.241], [1.067, 9.987, 15.215], [6.105, 1.11, 18.097], [9.66, 9.015, 17.935], [1.816, -0.198, 13.09], [4.156, 9.125, 16.564], [2.934, 8.268, 14.042], [4.342, 1.201, 20.088], [4.574, 4.182, 11.791], [0.726, 7.256, 16.233], [4.511, 1.041, 15.83], [3.779, 6.488, 16.204], [2.351, 4.75, 13.431], [2.515, 5.196, 19.7], [7.373, 3.398, 14.242]]}, "run_times": ["melt and quench of 2 cells with the learned potential PET-MAD, 64 runs (166 atoms): 2,063 to 6,118 s each on 4 vCPUs (AMD EPYC, Intel Xeon).", "r²SCAN relaxation, 128 runs (166 atoms): 125 to 1,102 s each on 16 vCPUs (AMD EPYC, Intel Xeon).", "HSE06 single point, 4 runs (166 atoms): 423 to 1,475 s each on 16 vCPUs (AMD EPYC, Intel Xeon)."]}